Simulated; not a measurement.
{"formula": "Y4Ge2SeS", "space_group": "P2/m", "property": "relaxed structure and formation energy", "method": {"name": "r²SCAN", "program": "dft", "known_error": "On compounds other than oxides and halides in our tests, it missed measured formation enthalpies by 0.06 eV per atom and volumes by 1.6% on average. Its competing phases and elements may have used any of our builds. Put on one zero, their energies agreed within 0.13 meV per atom in nine of ten, but about one magnetic run in fifty ended in another state."}, "notes": ["A learned potential took the relaxation's first steps, and DFT finished it. No distortion of lower symmetry was looked for, except any that an order of spins or orbitals brings, so the crystal may be unstable against one.", "The hull is built from a list of measured and predicted phases of these elements, in the same method. Most of those were relaxed by a learned potential and then loosely by DFT, which in a few left the potential's cell as it was.", "In our tests the cohesive energies of 22 transition metals missed by 0.4 eV per atom on average, and a compound carries its elements' errors in proportion.", "The states at the Fermi level are averaged over about 0.1 eV.", "A label such as Y1 counts that element's sites, in the structure's order.", "The formation energy is relative to hcp Y (ferromagnetic in r²SCAN, unlike the real metal; the moments lower that metal by about 40 meV per Y atom), diamond Ge, trigonal Se and orthorhombic S₈.", "Our list of phases has no other structure of this formula, so none was compared."], "values": {"formation_energy_eV_per_atom": -1.654, "energy_above_hull_meV_per_atom": 32, "cohesive_energy_eV_per_atom": 5.37, "band_gap_eV": 0.0, "states_at_fermi_level_per_eV_per_atom": 0.14, "unenhanced_sommerfeld_coefficient_mJ_per_K2_per_mol_of_atoms": 0.34, "density_g_per_cm3": 5.21, "volume_Å3_per_atom": 24.39, "magnetic_order": "none", "dimensions_of_bonding": 3, "is_polar": false, "nearest_neighbours_Å": {"Y–Ge": 2.85, "Y–S": 2.92, "Y–Se": 2.95}, "neighbours": {"Y1": "3 Ge (2 at 2.85 and 1 at 2.88 Å), 1 S at 2.93 Å and 2 Se at 2.95 Å", "Y2": "3 Ge (1 at 2.85 and 2 at 2.88 Å), 2 S at 2.92 Å and 1 Se at 2.95 Å", "Ge1": "6 Y at 2.88 Å [octahedron]", "Ge2": "6 Y at 2.85 Å [octahedron]", "Se": "6 Y at 2.95 Å [SeY₆ octahedron]", "S": "6 Y (4 at 2.92 and 2 at 2.93 Å) [SY₆ octahedron]"}, "shortest_distances_of_other_pairs_Å": {"Y–Y": 3.96}, "lowest_mixture_of_other_formulas": [{"formula": "Y2GeS", "space_group": "I4_1/amd", "share_of_atoms": 0.5, "formation_energy_eV_per_atom": -1.729, "structure_is_from": "Alexandria"}, {"formula": "Y2GeSe", "space_group": "I4_1/amd", "share_of_atoms": 0.5, "formation_energy_eV_per_atom": -1.643, "structure_is_by_analogy": true}], "energy_above_that_mixture_meV_per_atom": 32}, "structure": {"cell": {"a": 7.099, "b": 4.093, "c": 7.119, "beta": 109.4}, "sites": [["Y", "2m", 0.257, 0, 0.7612], ["Y", "2n", 0.2507, 0.5, 0.2416], ["Ge", "1a", 0, 0, 0], ["Ge", "1e", 0.5, 0.5, 0], ["Se", "1f", 0, 0.5, 0.5], ["S", "1g", 0.5, 0, 0.5]], "relaxed_in": "r²SCAN", "before_relaxation": {"source": "a calculated one from the Alexandria database", "space_group": "P2/m", "cell": {"a": 7.092, "b": 4.097, "c": 7.129, "beta": 109.34}, "sites": [["Y", "2m", 0.2572, 0, 0.7588], ["Y", "2n", 0.2518, 0.5, 0.2442], ["Ge", "1a", 0, 0, 0], ["Ge", "1e", 0.5, 0.5, 0], ["Se", "1f", 0, 0.5, 0.5], ["S", "1g", 0.5, 0, 0.5]]}}, "notes_on_the_results": {"notes": ["Through its 2 Se and 1 S, Y1 shares edges with 3 Y, and corners with 9 Y (Y–S/Se–Y 88 to 180°). Through its 1 Se and 2 S, Y2 shares edges with 3 Y, and corners with 9 Y (Y–S/Se–Y 88 to 180°). That count leaves out Ge.", "No lower state came from starting with parallel spins.", "Its electrons could fill whole bands, but these overlap the next by at least 0.74 eV."]}, "run_times": {"relaxation_and_ground_state": ["The learned potential PET-MAD, first guess at the structure, which DFT may not use (8 atoms): 15 s on 4 vCPUs (AMD EPYC).", "r²SCAN single point, 4 runs (8 atoms): from 8 s (168 k-points, light settings) to 18 s (168 k-points, spin-polarised, light settings) on 4 vCPUs (AMD EPYC), summing to 52 s.", "r²SCAN single point (8 atoms, 432 k-points): 10 s on 16 vCPUs (AMD EPYC).", "r²SCAN relaxation (8 atoms, 224 k-points, 5 steps): 14 s on 16 vCPUs (AMD EPYC).", "r²SCAN single point with band energies (8 atoms, 240 k-points, bands at 324 k-points): 14 s on 16 vCPUs (AMD EPYC).", "Together these used 15 vCPU-minutes."]}}